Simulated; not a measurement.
{"formula": "ZrCoRhZn", "space_group": "F-43m", "property": "magnetic ground state among collinear orders", "method": {"name": "r²SCAN", "program": "dft", "known_error": "On metals of V to Ni other than oxides and halides in our tests, it told rightly whether a magnet has a net moment or is an antiferromagnet in 82 of 96, made strong magnets' net moments 14% too large on average, and gave moments to 13 of 22 that have no magnetic order. Its competing phases and elements may have used any of our builds. Put on one zero, their energies agreed within 0.13 meV per atom in nine of ten, but about one magnetic run in fifty ended in another state."}, "notes": ["The moments are spins alone, and a site's is that within a sphere whose radius is about 0.4 of its atom's shortest bond.", "r²SCAN puts the magnetic metals Cr, Fe and Co too low in energy beside many of their compounds, so one that has been made can seem unstable, most of all where that element is among its competing phases.", "Plain r²SCAN's moments in the antiferromagnetic metals that we tested were about right where the measured ones are large, but 1 to 2 μB too high where those are about 2 μB or less. Plain r²SCAN also gives moments, small or large, to many metals that have no magnetic order."], "caution": "Some of these results are doubtful; see the notes after them.", "structure": {"cell": {"a": 6.17}, "sites": [["Zr", "4a", 0, 0, 0], ["Co", "4c", 0.25, 0.25, 0.25], ["Rh", "4d", 0.75, 0.75, 0.75], ["Zn", "4b", 0.5, 0.5, 0.5]], "relaxed_in": "r²SCAN", "starting_structure": "a calculated one from the Open Quantum Materials Database"}, "values": {"magnetic_order": "antiferromagnetic", "kind_of_order_is_decided_in_this_method": true, "net_moment_μB_per_formula_unit": 0.0, "site_moments_μB": {"Co": [1.17, -1.17]}, "list_of_orders": [{"order": "the ground state's order (spins opposed in 2/3 of the Co–Co pairs at 4.35 Å and 1/3 at 6.15 Å)", "energy_meV_per_magnetic_atom": -42}, {"order": "spins opposed in 2/3 of the Co–Co pairs at 4.35 Å and none at 6.15 Å", "energy_meV_per_magnetic_atom": -38}, {"order": "spins opposed in half of the Co–Co pairs at 4.35 Å and all at 6.15 Å", "energy_meV_per_magnetic_atom": -7.9}, {"order": "parallel spins on Co (0.7 μB on Co)", "energy_meV_per_magnetic_atom": 0}]}, "ground_state": {"method": "r²SCAN", "program": "dft", "energy_above_hull_meV_per_atom": 60}, "notes_on_the_results": {"notes": ["By their coarse meshes of k-points, the list's energies can be several meV off.", "Spins are opposed in 2/3 of the Co–Co pairs at 4.36 Å and in 1/3 at 6.17 Å.", "This is the lowest state found from five collinear starts. The list's distances and energies, per Co, are from rougher runs with fewer k-points, on the structure relaxed from parallel spins. With the two compared states relaxed and with the full k-points, this state lies 51 meV per Co below the state whose large Co spins are parallel. The list leaves out the state without moments, which lies at +15.7.", "In its magnetic order, a distortion strains the crystal by up to 1.1%, which is averaged out in the structure that is given."]}}